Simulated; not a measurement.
{"formula": "Zr2NiIr2CuAl2", "space_group": "P-4m2", "property": "plasma frequency and Fermi velocity", "method": {"name": "r²SCAN", "program": "The DFT code and BoltzTraP2 26.3.1", "known_error": "In our tests on 28 metals, its plasma frequencies missed the measured ones by 13% in the median and were mostly too high, most of all in the magnets Fe and FeSn, at 1.7 and 2.6 times the measured."}, "notes": ["BoltzTraP2 interpolated the bands from 6996 irreducible k-points. The sums over the Fermi surface are at 300 K, without spin–orbit coupling. The plasma frequency is Drude's, unscreened. All electrons are taken to have one mean free path λ, which isn't calculated. Correlations that make electrons heavier are left out.", "These are the figures of the magnetic order that is given, and can change much with that order."], "caution": "The crystal's structure or ground state is in some doubt; see the notes after the results.", "values": {"plasma_frequency_eV": 2.73, "rms_fermi_velocity_1e5_m_per_s": 3.66, "resistivity_times_mean_free_path_1e-16_ohm_m2": 25.6, "lowest_plasma_frequency_eV": 2.52, "highest_plasma_frequency_eV": 2.82, "resistivity_times_mean_free_path_along_best_axis_1e-16_ohm_m2": 24.6, "resistivity_times_mean_free_path_along_worst_axis_1e-16_ohm_m2": 27.9}, "structure": {"cell": {"a": 4.426, "c": 6.272}, "sites": [["Zr", "2g", 0, 0.5, 0.2487], ["Ni", "1a", 0, 0, 0], ["Ir", "1b", 0.5, 0.5, 0], ["Ir", "1d", 0, 0, 0.5], ["Cu", "1c", 0.5, 0.5, 0.5], ["Al", "2g", 0, 0.5, 0.7509]], "relaxed_in": "r²SCAN", "starting_structure": "a calculated one from the Open Quantum Materials Database"}, "ground_state": {"method": "r²SCAN", "program": "dft", "energy_above_hull_meV_per_atom": 48, "magnetic_order": "antiferromagnetic"}, "notes_on_the_results": {"notes": ["The plasma frequency is 2.82 eV in the ab plane and 2.52 along c, with a root mean square of 2.73. On their own k-mesh, these sums have 0.33 states per eV and atom at the Fermi level.", "The resistivity times λ is 24.6 × 10⁻¹⁶ Ω m² in the ab plane and 27.9 along c, with a harmonic mean of 25.6.", "The remaining notes are on the crystal's structure and ground state.", "Only some starts reach its moments, and DFT often gives such a metal moments that the real one lacks, so this one's may not be real."]}, "run_times": {"this_property": ["r²SCAN single point with band energies, 34 runs (16 atoms, 384 k-points, spin-polarised): from 44 s (bands at 65 k-points) to 3.4 min (bands at 412 k-points) on 16 vCPUs, summing to 64 min.", "BoltzTraP2, band interpolation and Boltzmann transport, 5 runs (16 atoms, 14 bands): from 4 s (65 irreducible k-points) to 48 s (2,533 irreducible k-points) on 4 vCPUs (AMD EPYC), summing to 72 s.", "BoltzTraP2, band interpolation and Boltzmann transport (16 atoms, 14 bands, 6,996 irreducible k-points): 2.8 min on 32 vCPUs (AMD EPYC).", "Together these used 19 vCPU-hours."]}}